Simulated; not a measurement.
{"material": "amorphous Si₀.₈Sc₀.₂O₁.₉ on Si", "family": "amorphous insulators on silicon, germanium and other cubic channels", "design": {"channel": "Si", "host": "Si", "guest": "Sc", "share": 0.2, "nitrogen": 0}, "what": "one periodic stack of amorphous Si₀.₈Sc₀.₂O₁.₉ and Si(001), with two interfaces", "formula": "Sc8O92Si120", "method": "A stack is periodic, with two abrupt interfaces on Si(001), and has no native oxide, interlayer, hydrogen or fixed charge. The insulator has just enough extra anions to take the electrons of the faces' cut bonds. The insulator was melted and quenched between the faces by the learned potential PET-MAD, with every mass set to 25 u, under restraints that keep the channel whole, its back bonds free of anions, the anions apart and the film unpolarised. Then r²SCAN relaxed it for up to about eight steps at one k-point, with the channel's inner planes held, and lined up the two sides by the potentials at their atoms. The insulator's edges are medians over 6 cells of the glass alone, which PET-MAD quenched and r²SCAN relaxed. They are from PBE0 with 1/ε∞ of exact exchange, in one snapshot of PET-MAD's zero-point and 300 K vibrations. The channel's edges are HSE06's at r²SCAN's lattice, with the valence edge raised as spin–orbit coupling raises r²SCAN's. The code is our DFT code, but for the channel's lattice and spin–orbit shift and the glass's ε∞, which are VASP's.", "check_against_measurements": {"summary": "This method failed its check, against internal photoemission from one group on 12 channels and photoemission from seven groups on silicon. Between channels, a change in the insulator's conduction edge over the channel's valence edge was 0.68 eV off (root mean square), where 0.5 was allowed and predicting no change gives 0.70. A change of insulator was 0.69 eV off for electrons, against 0.64, and 0.87 for holes, against 0.92. Without silica, both were about twice as far off as predicting no change. Against internal photoemission, the conduction edges of insulators other than silica lay 0.5 eV too low on silicon, on average, and 0.5 eV too high on germanium. Barriers for holes were 0.7 eV too high on average, and Al₂O₃'s and HfO₂'s on silicon 0.9 to 2.3 eV too high. Nine of the alloy channels weren't compared, SiGe among them. The channel's gap, which the barrier for electrons subtracts, is unchecked, as are the density, the permittivity and the bonds.", "properties": {}}, "caveats": ["The potential feels no long-range field, and it sets where the ions near the interface end up, and so the interface's dipole. Melting eight pairs again in r²SCAN moved their mean barriers by up to 0.7 eV, and the standard errors leave that out.", "A stack has a gap if r²SCAN gives it over 0.3 eV at its one k-point. The others are averaged in, and the mean is unsound if they are the majority.", "By our own rule, a cell is partly crystallised if its cations' strongest Bragg peak is over half a perfect crystal's. Glassy ones have 0.15 to 0.4 of it, and some lie between.", "The hybrid's gaps of these glasses can miss those of real films by about 2 eV either way. Silica's is 9.9 eV against a measured 8.9 (Afanas'ev and Stesmans, 2000)."], "against_photoemission": "This very pair wasn't compared. In the check's SiO₂ on Si, the insulator's conduction edge over the channel's valence edge is 0.11 eV below the median of 3 series of measurements (whose values span 0.2 eV), and the barrier for holes is 1.13 eV above the median of 5 series of measurements (whose values span 0.5 eV). This design may miss by another amount.", "this_stack": {"electron_barrier_ev": 3.696, "hole_barrier_ev": 4.24, "r2scan_gap_at_one_k_point_ev": 1.075}, "mean_of_all_stacks": {"electron_barrier_ev": 2.913, "hole_barrier_ev": 5.023, "percent_with_a_gap": 100.0}, "partly_crystallised": false, "strongest_bragg_peak_of_the_cations": 0.172, "mean_atom_of_the_channel_faces": {"bonds_to_insulator_anions": 2.062, "bonds_to_insulator_cations": 0.0, "bonds_along_the_face": 0.0, "share_with_under_four_bonds": 0.0}, "largest_force_left_ev_angstrom": 0.063, "quench_ps": 13.8, "structure_from_learned_potential": {"lattice_angstrom": [[10.88, 0.0, 0.0], [0.0, 10.88, 0.0], [0.0, 0.0, 30.926]], "sites_fractional": [["Si", 0.993, 0.9707, 0.4329], ["Si", 0.2665, 0.2702, 0.43], ["Si", 0.9969, 0.48, 0.438], ["Si", 0.265, 0.7793, 0.4344], ["Si", 0.4641, 0.9929, 0.4412], ["Si", 0.7875, 0.2764, 0.4475], ["Si", 0.4727, 0.4763, 0.4405], ["Si", 0.7741, 0.7836, 0.4525], ["Si", 0.1222, 0.3761, 0.3897], ["Si", 0.3729, 0.1231, 0.3907], ["Si", 0.124, 0.8679, 0.3872], ["Si", 0.3767, 0.6266, 0.3968], ["Si", 0.6328, 0.3747, 0.4018], ["Si", 0.8769, 0.127, 0.3993], ["Si", 0.6262, 0.8818, 0.4038], ["Si", 0.8726, 0.6309, 0.403], ["Si", 0.9969, 0.245, 0.3508], ["Si", 0.2479, 0.0005, 0.3484], ["Si", 0.9924, 0.74, 0.3509], ["Si", 0.2527, 0.505, 0.3508], ["Si", 0.5075, 0.2533, 0.3529], ["Si", 0.7476, 0.0023, 0.355], ["Si", 0.5067, 0.7535, 0.3548], ["Si", 0.7507, 0.5037, 0.3555], ["Si", 0.125, 0.125, 0.3078], ["Si", 0.375, 0.375, 0.3078], ["Si", 0.125, 0.625, 0.3078], ["Si", 0.375, 0.875, 0.3078], ["Si", 0.625, 0.125, 0.3078], ["Si", 0.875, 0.375, 0.3078], ["Si", 0.625, 0.625, 0.3078], ["Si", 0.875, 0.875, 0.3078], ["Si", 0.0, 0.0, 0.2638], ["Si", 0.25, 0.25, 0.2638], ["Si", 0.0, 0.5, 0.2638], ["Si", 0.25, 0.75, 0.2638], ["Si", 0.5, 0.0, 0.2638], ["Si", 0.75, 0.25, 0.2638], ["Si", 0.5, 0.5, 0.2638], ["Si", 0.75, 0.75, 0.2638], ["Si", 0.125, 0.375, 0.2199], ["Si", 0.375, 0.125, 0.2199], ["Si", 0.125, 0.875, 0.2199], ["Si", 0.375, 0.625, 0.2199], ["Si", 0.625, 0.375, 0.2199], ["Si", 0.875, 0.125, 0.2199], ["Si", 0.625, 0.875, 0.2199], ["Si", 0.875, 0.625, 0.2199], ["Si", 0.0, 0.25, 0.1759], ["Si", 0.25, 0.0, 0.1759], ["Si", 0.0, 0.75, 0.1759], ["Si", 0.25, 0.5, 0.1759], ["Si", 0.5, 0.25, 0.1759], ["Si", 0.75, 0.0, 0.1759], ["Si", 0.5, 0.75, 0.1759], ["Si", 0.75, 0.5, 0.1759], ["Si", 0.125, 0.125, 0.1319], ["Si", 0.375, 0.375, 0.1319], ["Si", 0.125, 0.625, 0.1319], ["Si", 0.375, 0.875, 0.1319], ["Si", 0.625, 0.125, 0.1319], ["Si", 0.875, 0.375, 0.1319], ["Si", 0.625, 0.625, 0.1319], ["Si", 0.875, 0.875, 0.1319], ["Si", 0.0009, 0.0023, 0.09], ["Si", 0.2468, 0.2557, 0.0835], ["Si", 0.9962, 0.4957, 0.0869], ["Si", 0.2546, 0.7461, 0.0895], ["Si", 0.4974, 0.0056, 0.0827], ["Si", 0.7567, 0.2434, 0.0869], ["Si", 0.4953, 0.4985, 0.0887], ["Si", 0.7471, 0.7498, 0.0896], ["Si", 0.1107, 0.3756, 0.0374], ["Si", 0.375, 0.1438, 0.0342], ["Si", 0.1185, 0.8653, 0.0504], ["Si", 0.3582, 0.6106, 0.0435], ["Si", 0.6259, 0.3728, 0.0484], ["Si", 0.8848, 0.1172, 0.0411], ["Si", 0.6304, 0.8686, 0.0424], ["Si", 0.8586, 0.6143, 0.0459], ["Si", 0.0072, 0.2318, 0.9904], ["Si", 0.2344, 0.0515, 0.9842], ["Si", 0.9933, 0.7381, 0.0118], ["Si", 0.1947, 0.5341, 0.994], ["Si", 0.5089, 0.2851, 0.9946], ["Si", 0.8, 0.952, 0.002], ["Si", 0.5053, 0.7215, 0.0075], ["Si", 0.7143, 0.5145, 0.0019], ["Si", 0.7944, 0.4671, 0.6054], ["Si", 0.151, 0.1067, 0.7663], ["Sc", 0.0161, 0.8943, 0.9193], ["O", 0.0753, 0.0712, 0.7221], ["O", 0.0339, 0.6648, 0.5362], ["O", 0.8506, 0.7287, 0.6732], ["O", 0.1664, 0.4658, 0.778], ["O", 0.5578, 0.3865, 0.7148], ["O", 0.8859, 0.6351, 0.7524], ["O", 0.7106, 0.8582, 0.8656], ["O", 0.9222, 0.2878, 0.9509], ["O", 0.8283, 0.1427, 0.5727], ["O", 0.7391, 0.5975, 0.8123], ["Sc", 0.956, 0.7737, 0.5775], ["Si", 0.9641, 0.0867, 0.565], ["Sc", 0.3077, 0.7682, 0.8423], ["Si", 0.5397, 0.4278, 0.7649], ["O", 0.2753, 0.5803, 0.5295], ["O", 0.2691, 0.9625, 0.6103], ["O", 0.2616, 0.4216, 0.8586], ["Si", 0.8761, 0.5583, 0.7966], ["O", 0.4038, 0.392, 0.7849], ["Si", 0.5555, 0.4368, 0.6651], ["O", 0.171, 0.93, 0.0051], ["Si", 0.4216, 0.9025, 0.9394], ["O", 0.9217, 0.8706, 0.8203], ["O", 0.5135, 0.9838, 0.742], ["O", 0.3317, 0.7452, 0.6389], ["Si", 0.4187, 0.0167, 0.7816], ["O", 0.928, 0.9551, 0.6608], ["O", 0.524, 0.9875, 0.9617], ["O", 0.6583, 0.7902, 0.7607], ["O", 0.6483, 0.3739, 0.7956], ["O", 0.3668, 0.8954, 0.8047], ["Si", 0.0386, 0.9462, 0.6973], ["Si", 0.5942, 0.8722, 0.7225], ["Si", 0.8534, 0.3947, 0.9219], ["O", 0.0164, 0.1657, 0.5227], ["O", 0.4779, 0.0774, 0.484], ["O", 0.946, 0.7365, 0.9077], ["O", 0.7002, 0.9192, 0.6889], ["Si", 0.4129, 0.6835, 0.6775], ["O", 0.9298, 0.4521, 0.625], ["O", 0.103, 0.0149, 0.4657], ["O", 0.3969, 0.3953, 0.5589], ["O", 0.7626, 0.3722, 0.5657], ["Si", 0.6243, 0.6733, 0.7911], ["O", 0.988, 0.8403, 0.7302], ["O", 0.7905, 0.3548, 0.8762], ["O", 0.9159, 0.8548, 0.9847], ["O", 0.6226, 0.6778, 0.911], ["Sc", 0.6661, 0.7172, 0.5617], ["Si", 0.4168, 0.5372, 0.5369], ["O", 0.8898, 0.8817, 0.4555], ["O", 0.376, 0.362, 0.4459], ["O", 0.3775, 0.6044, 0.8981], ["O", 0.3667, 0.8804, 0.4504], ["O", 0.9589, 0.494, 0.9113], ["O", 0.221, 0.2249, 0.4783], ["O", 0.7472, 0.4588, 0.9532], ["O", 0.0503, 0.3696, 0.7104], ["O", 0.4588, 0.3966, 0.9661], ["Si", 0.1461, 0.6239, 0.5073], ["O", 0.0668, 0.6268, 0.6995], ["O", 0.1384, 0.8742, 0.8696], ["O", 0.5601, 0.416, 0.8734], ["O", 0.3223, 0.6355, 0.7142], ["O", 0.4646, 0.3438, 0.639], ["O", 0.8933, 0.3814, 0.4546], ["Si", 0.0534, 0.3698, 0.7617], ["Si", 0.2545, 0.5244, 0.898], ["O", 0.103, 0.0197, 0.8041], ["O", 0.4603, 0.8576, 0.8907], ["O", 0.0775, 0.1192, 0.6002], ["Si", 0.2938, 0.4649, 0.8093], ["O", 0.6005, 0.6112, 0.9898], ["O", 0.6113, 0.2081, 0.9657], ["O", 0.4174, 0.7816, 0.9696], ["O", 0.7863, 0.6039, 0.5833], ["O", 0.1024, 0.7731, 0.6123], ["O", 0.9056, 0.998, 0.8889], ["O", 0.7237, 0.7501, 0.5], ["O", 0.7488, 0.0548, 0.8233], ["O", 0.7659, 0.8411, 0.6061], ["O", 0.7569, 0.015, 0.9568], ["O", 0.9259, 0.4202, 0.7841], ["O", 0.9664, 0.9433, 0.5555], ["Si", 0.1397, 0.1173, 0.5002], ["O", 0.6102, 0.0801, 0.8917], ["Si", 0.7326, 0.236, 0.5483], ["O", 0.0959, 0.5137, 0.4756], ["O", 0.5022, 0.0969, 0.8152], ["Si", 0.0715, 0.8852, 0.8217], ["Sc", 0.0768, 0.4681, 0.6591], ["O", 0.2961, 0.9865, 0.9403], ["Si", 0.2169, 0.8381, 0.6347], ["O", 0.5045, 0.7886, 0.6941], ["Sc", 0.532, 0.5221, 0.9222], ["Si", 0.8036, 0.8658, 0.6561], ["Si", 0.5912, 0.7781, 0.8765], ["Si", 0.2192, 0.0864, 0.5894], ["O", 0.7489, 0.2297, 0.4952], ["O", 0.4906, 0.5149, 0.4909], ["O", 0.9656, 0.6036, 0.8345], ["O", 0.5046, 0.6305, 0.5621], ["Si", 0.6288, 0.0777, 0.9425], ["O", 0.149, 0.6227, 0.8842], ["O", 0.1168, 0.1391, 0.969], ["O", 0.6898, 0.4414, 0.6428], ["O", 0.221, 0.4747, 0.9462], ["O", 0.1044, 0.2419, 0.7804], ["O", 0.2276, 0.4153, 0.6259], ["Si", 0.3458, 0.3488, 0.6082], ["Sc", 0.4328, 0.1892, 0.5306], ["Si", 0.9987, 0.6167, 0.885], ["O", 0.3004, 0.0959, 0.7625], ["O", 0.5483, 0.5766, 0.7625], ["Si", 0.9453, 0.7055, 0.7126], ["O", 0.0957, 0.651, 0.9854], ["O", 0.5391, 0.7216, 0.831], ["Si", 0.6584, 0.3354, 0.8479], ["O", 0.1869, 0.7367, 0.4758], ["O", 0.4969, 0.5725, 0.6595], ["O", 0.1467, 0.7789, 0.7965], ["O", 0.3195, 0.2006, 0.5944], ["O", 0.5903, 0.1986, 0.556], ["Sc", 0.1918, 0.6503, 0.7536], ["O", 0.1693, 0.892, 0.6808], ["Si", 0.6274, 0.1286, 0.8418], ["O", 0.3145, 0.612, 0.8067], ["O", 0.2397, 0.0692, 0.5364], ["Si", 0.8218, 0.9469, 0.8496]]}, "structure_after_r2scan": {"lattice_angstrom": [[10.88, 0.0, 0.0], [0.0, 10.88, 0.0], [0.0, 0.0, 30.926]], "sites_fractional": [["Si", 0.9931, 0.9691, 0.4332], ["Si", 0.2632, 0.2783, 0.4264], ["Si", 0.999, 0.483, 0.4373], ["Si", 0.2678, 0.7812, 0.4354], ["Si", 0.4651, 0.9951, 0.4404], ["Si", 0.7906, 0.2793, 0.4477], ["Si", 0.472, 0.4696, 0.4413], ["Si", 0.773, 0.7848, 0.4516], ["Si", 0.1237, 0.3874, 0.3864], ["Si", 0.3705, 0.1244, 0.3908], ["Si", 0.1257, 0.8675, 0.3879], ["Si", 0.3777, 0.6254, 0.3985], ["Si", 0.6332, 0.3735, 0.4022], ["Si", 0.8795, 0.1284, 0.4002], ["Si", 0.6266, 0.8837, 0.4037], ["Si", 0.8718, 0.6319, 0.4034], ["Si", 0.9986, 0.2468, 0.3508], ["Si", 0.2477, 0.0002, 0.3482], ["Si", 0.993, 0.7405, 0.3511], ["Si", 0.2572, 0.5111, 0.3492], ["Si", 0.5069, 0.253, 0.3528], ["Si", 0.7497, 0.0035, 0.3549], ["Si", 0.5068, 0.7533, 0.355], ["Si", 0.751, 0.5035, 0.3554], ["Si", 0.125, 0.125, 0.3078], ["Si", 0.375, 0.375, 0.3078], ["Si", 0.125, 0.625, 0.3078], ["Si", 0.375, 0.875, 0.3078], ["Si", 0.625, 0.125, 0.3078], ["Si", 0.875, 0.375, 0.3078], ["Si", 0.625, 0.625, 0.3078], ["Si", 0.875, 0.875, 0.3078], ["Si", 0.0, 0.0, 0.2638], ["Si", 0.25, 0.25, 0.2638], ["Si", 0.0, 0.5, 0.2638], ["Si", 0.25, 0.75, 0.2638], ["Si", 0.5, 0.0, 0.2638], ["Si", 0.75, 0.25, 0.2638], ["Si", 0.5, 0.5, 0.2638], ["Si", 0.75, 0.75, 0.2638], ["Si", 0.125, 0.375, 0.2199], ["Si", 0.375, 0.125, 0.2199], ["Si", 0.125, 0.875, 0.2199], ["Si", 0.375, 0.625, 0.2199], ["Si", 0.625, 0.375, 0.2199], ["Si", 0.875, 0.125, 0.2199], ["Si", 0.625, 0.875, 0.2199], ["Si", 0.875, 0.625, 0.2199], ["Si", 0.0, 0.25, 0.1759], ["Si", 0.25, 0.0, 0.1759], ["Si", 0.0, 0.75, 0.1759], ["Si", 0.25, 0.5, 0.1759], ["Si", 0.5, 0.25, 0.1759], ["Si", 0.75, 0.0, 0.1759], ["Si", 0.5, 0.75, 0.1759], ["Si", 0.75, 0.5, 0.1759], ["Si", 0.125, 0.125, 0.1319], ["Si", 0.375, 0.375, 0.1319], ["Si", 0.125, 0.625, 0.1319], ["Si", 0.375, 0.875, 0.1319], ["Si", 0.625, 0.125, 0.1319], ["Si", 0.875, 0.375, 0.1319], ["Si", 0.625, 0.625, 0.1319], ["Si", 0.875, 0.875, 0.1319], ["Si", 0.0018, 0.0029, 0.09], ["Si", 0.248, 0.255, 0.0835], ["Si", 0.9969, 0.4951, 0.0869], ["Si", 0.2555, 0.7464, 0.0896], ["Si", 0.4983, 0.0057, 0.0829], ["Si", 0.7566, 0.2442, 0.0873], ["Si", 0.4952, 0.4991, 0.0888], ["Si", 0.7474, 0.7497, 0.0898], ["Si", 0.1134, 0.376, 0.0373], ["Si", 0.3764, 0.143, 0.0344], ["Si", 0.1196, 0.8658, 0.051], ["Si", 0.3593, 0.612, 0.0433], ["Si", 0.6258, 0.3731, 0.049], ["Si", 0.8853, 0.1193, 0.0414], ["Si", 0.6315, 0.8699, 0.0426], ["Si", 0.8584, 0.6137, 0.0462], ["Si", 0.0098, 0.2313, 0.9909], ["Si", 0.2367, 0.0489, 0.985], ["Si", 0.9937, 0.7383, 0.0131], ["Si", 0.1971, 0.536, 0.9943], ["Si", 0.5106, 0.2864, 0.9952], ["Si", 0.8007, 0.9545, 0.0024], ["Si", 0.5079, 0.7227, 0.0079], ["Si", 0.7139, 0.5147, 0.0029], ["Si", 0.7859, 0.4764, 0.6055], ["Si", 0.1586, 0.1154, 0.7699], ["Sc", 0.0222, 0.9017, 0.9229], ["O", 0.0828, 0.0738, 0.7269], ["O", 0.0474, 0.6636, 0.5401], ["O", 0.8552, 0.7439, 0.6815], ["O", 0.1739, 0.4765, 0.7749], ["O", 0.5603, 0.394, 0.7148], ["O", 0.9604, 0.658, 0.7573], ["O", 0.7192, 0.8665, 0.8678], ["O", 0.9251, 0.2877, 0.9512], ["O", 0.8304, 0.1513, 0.5742], ["O", 0.7576, 0.614, 0.7977], ["Sc", 0.9573, 0.7787, 0.5763], ["Si", 0.9634, 0.0924, 0.5633], ["Sc", 0.3144, 0.7768, 0.843], ["Si", 0.5433, 0.4378, 0.7646], ["O", 0.2825, 0.5783, 0.5279], ["O", 0.269, 0.9564, 0.591], ["O", 0.2624, 0.4319, 0.8571], ["Si", 0.8982, 0.5715, 0.7939], ["O", 0.4083, 0.4021, 0.7852], ["Si", 0.5453, 0.4492, 0.6657], ["O", 0.17, 0.9262, 0.0043], ["Si", 0.4269, 0.9037, 0.939], ["O", 0.9313, 0.8805, 0.822], ["O", 0.5078, 0.9877, 0.7378], ["O", 0.3299, 0.7621, 0.636], ["Si", 0.4262, 0.0223, 0.7807], ["O", 0.9375, 0.9671, 0.6652], ["O", 0.5272, 0.9909, 0.9612], ["O", 0.6568, 0.8032, 0.756], ["O", 0.6516, 0.3874, 0.7965], ["O", 0.3792, 0.9036, 0.8063], ["Si", 0.0641, 0.9618, 0.6938], ["Si", 0.5966, 0.8846, 0.717], ["Si", 0.8566, 0.3974, 0.9234], ["O", 0.0052, 0.1709, 0.5202], ["O", 0.4841, 0.08, 0.4831], ["O", 0.9504, 0.7436, 0.9108], ["O", 0.7082, 0.9398, 0.688], ["Si", 0.4078, 0.7072, 0.6766], ["O", 0.917, 0.4508, 0.6269], ["O", 0.0994, 0.0093, 0.4682], ["O", 0.4038, 0.3948, 0.5582], ["O", 0.7505, 0.3781, 0.5676], ["Si", 0.6315, 0.685, 0.7858], ["O", 0.0559, 0.8317, 0.7204], ["O", 0.7949, 0.3601, 0.8772], ["O", 0.9166, 0.8573, 0.9869], ["O", 0.63, 0.6776, 0.9098], ["Sc", 0.6671, 0.7229, 0.5611], ["Si", 0.4233, 0.5366, 0.5362], ["O", 0.8899, 0.8811, 0.4561], ["O", 0.3754, 0.3538, 0.4513], ["O", 0.3806, 0.611, 0.8974], ["O", 0.3691, 0.8826, 0.4517], ["O", 0.9613, 0.4998, 0.916], ["O", 0.1745, 0.2422, 0.4667], ["O", 0.7487, 0.4578, 0.9547], ["O", 0.0609, 0.3621, 0.7088], ["O", 0.462, 0.3982, 0.9663], ["Si", 0.1517, 0.6247, 0.5074], ["O", 0.0771, 0.6142, 0.6898], ["O", 0.1446, 0.8842, 0.8744], ["O", 0.5629, 0.4171, 0.8748], ["O", 0.3218, 0.7048, 0.7183], ["O", 0.4654, 0.3481, 0.6392], ["O", 0.8982, 0.3825, 0.455], ["Si", 0.0641, 0.3759, 0.7596], ["Si", 0.2568, 0.5315, 0.8975], ["O", 0.1137, 0.0335, 0.8098], ["O", 0.4693, 0.8588, 0.8905], ["O", 0.0835, 0.1251, 0.5959], ["Si", 0.2968, 0.4765, 0.808], ["O", 0.6022, 0.6128, 0.9895], ["O", 0.6155, 0.2094, 0.9674], ["O", 0.4234, 0.7821, 0.9689], ["O", 0.7901, 0.611, 0.5817], ["O", 0.0929, 0.7904, 0.6166], ["O", 0.9134, 0.0049, 0.8913], ["O", 0.7241, 0.7549, 0.5003], ["O", 0.7599, 0.063, 0.8251], ["O", 0.7818, 0.8436, 0.6092], ["O", 0.7588, 0.0158, 0.9567], ["O", 0.9362, 0.4314, 0.7804], ["O", 0.9646, 0.9489, 0.5547], ["Si", 0.1271, 0.131, 0.4951], ["O", 0.6134, 0.0915, 0.8917], ["Si", 0.7322, 0.2409, 0.5492], ["O", 0.0958, 0.5189, 0.4753], ["O", 0.5167, 0.1032, 0.812], ["Si", 0.0803, 0.8985, 0.8264], ["Sc", 0.075, 0.4546, 0.6553], ["O", 0.3, 0.9849, 0.9413], ["Si", 0.2192, 0.8578, 0.6274], ["O", 0.5241, 0.7974, 0.6836], ["Sc", 0.5334, 0.5258, 0.9228], ["Si", 0.8154, 0.8776, 0.6587], ["Si", 0.6017, 0.7807, 0.8759], ["Si", 0.2237, 0.0942, 0.582], ["O", 0.7486, 0.2382, 0.4961], ["O", 0.4992, 0.5126, 0.491], ["O", 0.959, 0.6013, 0.8395], ["O", 0.5099, 0.6293, 0.5627], ["Si", 0.6321, 0.0815, 0.9425], ["O", 0.1494, 0.6292, 0.8859], ["O", 0.1184, 0.137, 0.9701], ["O", 0.676, 0.4727, 0.6423], ["O", 0.2262, 0.4803, 0.946], ["O", 0.1133, 0.2524, 0.7825], ["O", 0.2277, 0.4085, 0.6223], ["Si", 0.3504, 0.3459, 0.6066], ["Sc", 0.4417, 0.1983, 0.5272], ["Si", 0.9994, 0.6215, 0.8887], ["O", 0.3073, 0.1047, 0.765], ["O", 0.5476, 0.5866, 0.7611], ["Si", 0.9763, 0.7087, 0.7079], ["O", 0.0977, 0.6527, 0.9866], ["O", 0.5582, 0.7261, 0.8293], ["Si", 0.6637, 0.3429, 0.848], ["O", 0.1892, 0.7411, 0.4773], ["O", 0.4626, 0.5728, 0.6653], ["O", 0.1556, 0.7917, 0.8018], ["O", 0.3299, 0.1971, 0.5942], ["O", 0.5923, 0.1967, 0.557], ["Sc", 0.1873, 0.6716, 0.7545], ["O", 0.1914, 0.9535, 0.6672], ["Si", 0.6359, 0.1355, 0.8414], ["O", 0.3166, 0.6233, 0.8062], ["O", 0.2417, 0.1085, 0.5289], ["Si", 0.8309, 0.9547, 0.8517]]}, "definitions": "The barrier for holes is the channel's valence edge less the insulator's, and that for electrons is the insulator's conduction edge less the channel's. By our own rule, the glass's valence edge passes over one filled level for every 20 anions, which in oxides usually puts it 0.2 to 0.7 eV under the highest, and with nitrogen can put it further. Its conduction edge passes over up to as many empty levels that are spread over fewer than ten atoms.", "run_times": ["r²SCAN and HSE06 on the channel's crystal in our DFT code (8 atoms): 26 s on 16 vCPUs (Intel Xeon).", "melt, quench and vibrations of the glass with PET-MAD, 6 runs (116 atoms): 1,742 to 3,213 s each on 4 vCPUs (AMD EPYC, Intel Xeon).", "r²SCAN relaxation of the glass in our DFT code, 6 runs (116 atoms): 104 to 599 s each on 16 vCPUs (AMD EPYC, Intel Xeon).", "levels of the glass in our DFT code, once with HSE06 and twice with dielectric-dependent PBE0, 6 runs (116 atoms): 260 to 508 s each on 16 vCPUs (AMD EPYC, Intel Xeon).", "melt and quench of the insulator on the channel with PET-MAD, 10 runs (220 atoms): 577 to 1,751 s each on 16 vCPUs (AMD EPYC, Intel Xeon).", "r²SCAN relaxation of the stack in our DFT code, 10 runs (220 atoms): 93 to 541 s each on 16 vCPUs (AMD EPYC, Intel Xeon)."]}